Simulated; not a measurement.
{"formula": "CoP3", "space_group": "Im-3", "property": "band gap", "method": {"name": "HSE06, without phonons or spin–orbit coupling, but for the values that name the coupling", "program": "dft", "known_error": "In our tests on eight compounds of Cr, Fe, Co or Ni without moments, HSE06's gap was always wider than the measured one, by 0.5 to 2.3 eV, about as much as it lay above plain r²SCAN's."}, "notes": ["If this gap lies between the filled and the empty d levels of Co, HSE06 may overstate it, since in pyrite it sets such levels over 1 eV farther apart than GW does (Zhang and Jiang, 2021, Front. Chem. 9, 747972).", "The change that spin–orbit coupling makes to the gap is from HSE06 made self-consistent with it."], "caution": "The crystal's structure or ground state is in some doubt; see the notes after the results.", "structure": {"cell": {"a": 7.69}, "sites": [["Co", "8c", 0.25, 0.25, 0.25], ["P", "24g", 0, 0.1455, 0.3479]], "relaxed_in": "r²SCAN", "starting_structure": "a measured one from the Crystallography Open Database"}, "values": {"band_gap_eV": 0.19, "gap_type": "indirect", "valence_top_at": "Γ", "conduction_bottom_at": "H", "least_direct_gap_eV": 0.57, "least_direct_gap_at": "Γ", "band_gap_with_spin_orbit_eV": 0.16, "least_direct_gap_with_spin_orbit_eV": 0.58}, "measured": ["The measured optical gap is 0.45 eV, at an unstated temperature, taken here to be of the form with space group Im-3 (quoted by Llunell et al., Physical Review B, 1996).", "A measured optical gap includes the effect of vibrations, which usually narrow it, by as much as 1 eV in the widest gaps. The exciton's binding lowers it too, and only some calculations include that. It can lie above a calculated one where the gap is indirect or forbidden, or where it is read from a Tauc plot, which depends on the kind of transition that is assumed.", "Measured: band gap 0.43 eV (skutterudite, 298 K)."], "ground_state": {"method": "r²SCAN", "program": "dft", "energy_above_hull_meV_per_atom": 0, "band_gap_eV": 0.0, "magnetic_order": "none"}, "notes_on_the_results": {"notes": ["The remaining notes are on the crystal's structure and ground state.", "The ground state's bands, in r²SCAN, touch or overlap only slightly, and that functional can close a real gap."]}, "run_times": {"this_property": ["HSE06 single point with band energies, 2 runs (16 atoms, 4×4×4 k-mesh): 23 s (bands at 1 k-point) and 26 s (bands at 2 k-points) on 16 vCPUs (AMD EPYC).", "r²SCAN+SOC single point with band energies (16 atoms, 5×5×5 k-mesh, with a search for the band edges): 94 s on 16 vCPUs (AMD EPYC).", "HSE06+SOC single point (16 atoms, 4×4×4 k-mesh): 2.5 min on 16 vCPUs (AMD EPYC).", "HSE06+SOC single point with band energies (16 atoms, 4×4×4 k-mesh, bands at 2 k-points): 2.1 min on 32 vCPUs (AMD EPYC).", "Together these used 2.4 vCPU-hours."]}}